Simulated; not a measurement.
{"formula": "LiTlUTe3", "space_group": "Cmcm", "property": "refractive index and optical absorption", "method": {"name": "r²SCAN+rVV10 by independent particles, moved to HSE06's gap, without excitons, local fields, phonons or spin–orbit coupling", "program": "dft", "known_error": "We have no test on magnets, and in our tests on 54 other crystals with direct gaps over 1.2 eV, it missed the refractive index measured below the gap by 3% on average."}, "notes": ["Spin–orbit coupling, which is left out, splits a partly filled f shell, and may change the gap and this spectrum markedly.", "The onsets share the error of HSE06's gap. We have no test on such magnets, and in our tests on four magnetic dioxides of actinides HSE06 missed the measured gap by 0.3 eV on average.", "The remaining notes are on the crystal's structure and ground state.", "A partly filled 5f shell has several states in r²SCAN, and a calculation can end in one that is up to 0.1 eV per atom above the lowest, with another gap and another ranking of the magnetic orders.", "The ground state's moments on uranium are the spins alone, without the orbital moments that spin–orbit coupling brings. The real moments on uranium, and their order, may be quite different, or they may vanish.", "With moments on an open 5f shell, the gap in r²SCAN+rVV10 was typically one to two thirds of HSE06's in our tests, both without spin–orbit coupling, which may narrow them.", "With spin–orbit coupling a gap in r²SCAN+rVV10 is usually too narrow, so it needn't be nearer the real one than the gap without.", "r²SCAN+rVV10 can choose the wrong magnetic order, or give one to a crystal that really has none."], "caution": "Some of these results are doubtful; see the notes after them.", "structure": {"cell": {"a": 4.503, "b": 14.655, "c": 11.644}, "sites": [["Li", "4c", 0, 0.4631, 0.25], ["Tl", "4c", 0, 0.7462, 0.25], ["U", "4a", 0, 0, 0], ["Te", "4c", 0, 0.0698, 0.25], ["Te", "8f", 0, 0.3637, 0.0516]], "relaxed_in": "r²SCAN+rVV10", "starting_structure": "a calculated one from the Open Quantum Materials Database"}, "values": {"refractive_index_at_long_wavelengths": 2.89, "electronic_permittivity": 8.37, "refractive_index_at_589_nm": 2.98, "refractive_index_at_589_nm_by_polarisation": {"along a": 3.39, "along b": 3.08, "along c": 2.4}, "birefringence_at_long_wavelengths": 0.225, "birefringence_at_589_nm": 0.988, "abbe_number": null, "onset_of_direct_absorption_at_1_per_μm_eV": 1.73, "onset_above_band_gap_eV": 0.14, "onset_of_direct_absorption_at_10_per_μm_eV": 1.94, "direct_absorption_at_589_nm_per_μm": 6.3, "efficiency_of_an_ideal_solar_cell_0.5_μm_thick_by_direct_absorption_percent": 26.4}, "ground_state": {"method": "r²SCAN+rVV10", "program": "dft", "energy_above_hull_meV_per_atom": 32, "magnetic_order": "antiferromagnetic"}, "notes_on_the_results": {"notes": ["Every transition is moved up by 0.97 eV, which makes the least direct gap 1.59 eV, as in HSE06. That is also its band gap.", "The transition across r²SCAN+rVV10's least direct gap is forbidden or nearly so: its Kane energy 2|p|²/m is under 0.01 eV. The first transition at that point whose mean Kane energy is 1 eV or more lies 1.59 eV higher.", "The polarisations' onsets lie close together: their spread, from where one reaches 1 per μm to where all do, is 0.08 eV.", "Up to 9 eV, the mean ε₂, smoothed by 0.1 eV, has peaks of 2.8 at 2.0 eV, 12 at 5.3 eV and 4.7 at 8.3 eV.", "Light of 589 nm lies above the direct gap, so the index there is the real part of a complex one, which we haven't tested and which can change fast with the wavelength. The mean index doesn't rise from 656 nm to 486, where it is 3.51 and 3.34, so it has no Abbe number.", "Sunlight (AM1.5G) offers 26.0 mA/cm² above the band gap of 1.59 eV, of which a film 500 nm thick on a mirror, with no reflection at its front, absorbs 22.3. With only the radiative loss of a perfect absorber with that gap, a film's efficiency would be 26.4%. That is as uncertain as the absorption near the edge.", "The shift exceeds the gap that it corrects, so the strength of the absorption near the edge is uncertain. Where that absorption is strong, the index is uncertain too, even at long wavelengths. In a magnet one shift for all transitions is crude, and those within an ion's own shell, which colour many such crystals, are missing. Its magnetic order, with its orbitals, has less symmetry than the given structure, and so adds to any difference between polarisations. Domains, or warmth, would average that part out. With Tl and uranium, spin–orbit coupling could lower the edge by anything from almost nothing to about 1.2 eV, and no value from this spectrum is corrected for that. If p, d or f levels of Tl, uranium and Te form a band edge, spin–orbit coupling mixes them, which can brighten a weak or forbidden transition, though not one that parity forbids. r²SCAN+rVV10 misplaces the f levels of uranium, so the transitions from or to them are unreliable.", "The order of its spins splits polarisations that the given structure makes alike, so the spread of the onsets is unsure, and the birefringence may owe something to that order.", "The remaining notes are on the crystal's structure and ground state.", "In its magnetic order, a distortion shifts atoms by up to 0.01 Å, which is averaged out in the structure that is given.", "The ground state's band edges weren't searched for again with spin–orbit coupling, so its gap with that may be too wide."]}, "run_times": {"this_property": ["HSE06 single point with band energies, 2 runs (24 atoms, 12 k-points, bands at 6 k-points, spin-polarised): 69 to 89 min each on 32 vCPUs (Intel Xeon).", "PBEsol+U single point, 2 runs (24 atoms, 4 k-points, spin-polarised): 46 s to 17 min each on 4 vCPUs (Intel Xeon).", "PBEsol+U search for the lowest filling of the orbitals (24 atoms, 4 k-points, spin-polarised, light settings): 20 min on 4 vCPUs (Intel Xeon).", "r²SCAN+rVV10 single point with independent-particle optics, with its SCF unconverged, 3 runs (24 atoms, 144 k-points, spin-polarised): from 18 min (1 k-point for the optics, 87 empty bands) to 48 min (181 empty bands) on 16 vCPUs, summing to 87 min.", "r²SCAN+rVV10 single point with independent-particle optics, 2 runs (24 atoms, 144 k-points, spin-polarised): 37 min (1 k-point for the optics, 87 empty bands) and 1.7 h (181 empty bands, k·p interpolation between the k-points) on 32 vCPUs (Intel Xeon).", "Together these used 185 vCPU-hours."]}}